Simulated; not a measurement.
{"formula": "CaGaSbO5", "space_group": "C2/c", "property": "dielectric response", "method": {"name": "r²SCAN perturbation theory, at 0 K", "program": "dft", "known_error": "In our tests against measurements, in r²SCAN, electronic permittivities of main-group and closed-shell compounds were typically 4% too high (65 crystals), and static ones under 20 were 4% off (85, mostly measured at room temperature)."}, "notes": ["The indices and the reflectance, at normal incidence, hold well below the gap and above the vibrations, and the polarisability is by Clausius and Mossotti's relation. A single permittivity is a mean over directions, and the single index and the reflectance follow from the mean electronic permittivity. The principal indices are listed lowest first, and the birefringence is their spread.", "Tensors have x along a and y in the plane of a and b, and a Born tensor is that of the atom at its site's listed position, with a row for each direction of the field. An element's sites are numbered in the structure's order.", "The listed frequencies are harmonic, at Γ and transverse, with each degenerate set given once. Stability away from Γ wasn't calculated.", "The values leave out spin–orbit coupling.", "The remaining notes are on the crystal's structure and ground state.", "The gap in r²SCAN is typically 20 to 30% too narrow, by our tests."], "values": {"static_permittivity": 11.9, "electronic_permittivity": 3.49, "ionic_permittivity": 8.44, "refractive_index": 1.87, "principal_refractive_indices": [1.844, 1.873, 1.887], "birefringence": 0.043, "reflectance_below_the_gap": 0.092, "electronic_polarisability_Å3_per_formula_unit": 11.1, "static_permittivity_tensor": [[11.0, 0, -2.6], [0, 9.26, 0], [-2.6, 0, 15.5]], "electronic_permittivity_tensor": [[3.42, 0, 0.04], [0, 3.56, 0], [0.04, 0, 3.49]], "born_charges_e": [{"site": "Ca", "mean": 2.47, "tensor": [[2.49, 0, 0.23], [0, 2.7, 0], [0.21, 0, 2.24]]}, {"site": "Ga", "mean": 2.84, "tensor": [[2.67, 0, 0.4], [0, 3.14, 0], [-0.17, 0, 2.72]]}, {"site": "Sb", "mean": 4.75, "tensor": [[4.64, 0.09, -0.39], [0.27, 4.55, -0.06], [0.19, 0.2, 5.07]]}, {"site": "O1", "mean": -2.08, "tensor": [[-1.61, 0, 0.7], [0, -1.86, 0], [0.65, 0, -2.78]]}, {"site": "O2", "mean": -1.99, "tensor": [[-1.79, 0.18, 0.1], [0.14, -2.33, -0.44], [0.08, -0.45, -1.86]]}, {"site": "O3", "mean": -2.0, "tensor": [[-2.31, -0.41, -0.57], [-0.42, -1.94, -0.2], [-0.52, -0.25, -1.76]]}], "infrared_active_frequencies_cm-1": [86, 132, 144, 185, 209, 234, 234, 242, 273, 281, 294, 298, 322, 388, 416, 442, 462, 471, 502, 665, 692, 710, 771, 803], "permittivity_that_each_adds": [2.71, 0.02, 0.02, 0.24, 0.14, 0.66, 0.22, 0.29, 1.04, 0.18, 0.25, 0.3, 0.48, 0.24, 0.11, 0.13, 0.19, 0.36, 0.11, 0.22, 0.22, 0.28, 0.04, 0.0], "other_optical_frequencies_cm-1": [59, 113, 136, 155, 192, 226, 236, 267, 285, 312, 363, 422, 424, 453, 495, 507, 643, 659, 675, 805, 832], "highest_polar_longitudinal_frequency_cm-1": 815}, "structure": {"cell": {"a": 6.73, "b": 9.093, "c": 7.323, "beta": 114.33}, "sites": [["Ca", "4e", 0, 0.333, 0.25], ["Ga", "4e", 0, 0.6858, 0.25], ["Sb", "4a", 0, 0, 0], ["O", "4e", 0, 0.0781, 0.25], ["O", "8f", 0.1069, 0.2011, 0.6037], ["O", "8f", 0.1917, 0.4472, 0.9219]], "relaxed_in": "r²SCAN", "starting_structure": "a calculated one from the Alexandria database"}, "ground_state": {"method": "r²SCAN", "program": "dft", "energy_above_hull_meV_per_atom": 0, "magnetic_order": "none"}, "notes_on_the_results": {"notes": ["Of the 8.44 that the ions add to the mean permittivity, 2.71 comes from the vibration at 86 cm⁻¹ (kinetic energy 79% Ca and 14% Sb) and 1.04 from that at 273 cm⁻¹ (74% O and 18% Sb). The polar vibrations' mean frequency, weighted by what each adds and taken over inverse squares, is 140 cm⁻¹.", "The lowest optical vibration's kinetic energy is 60% Ca and 37% O, and the highest one's 96% O.", "The structure's symmetry forbids piezoelectricity."]}, "run_times": {"this_property": ["r²SCAN DFPT Γ-point phonons, permittivity and Born charges with their ground state (16 atoms, 48 k-points, further k-points of its own for the field's response): 31 s on 16 vCPUs (AMD EPYC)."]}}